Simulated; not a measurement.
{"formula": "YFeB2", "space_group": "Pnma", "property": "altermagnetism and spin splitting", "method": {"name": "r²SCAN", "program": "dft", "known_error": "Its classing of a given order agreed with a second analysis for all 137 antiferromagnets in our tests, so it is as sure as the calculated order and structure."}, "notes": ["The remaining notes are on the crystal's structure and ground state.", "r²SCAN puts the magnetic metals Cr, Fe and Co too low in energy beside many of their compounds, so one that has been made can seem unstable, most of all where that element is among its competing phases.", "r²SCAN can give a metal moments that are too large, or that the real one lacks, and can choose the wrong order."], "structure": {"cell": {"a": 5.865, "b": 5.213, "c": 6.188}, "sites": [["Y", "4c", 0.0065, 0.25, 0.1551], ["Fe", "4c", 0.1791, 0.25, 0.6832], ["B", "8d", 0.1252, 0.5834, 0.4564]], "relaxed_in": "r²SCAN", "starting_structure": "a calculated one, made by putting other elements into a structure from the Materials Project or the Crystallography Open Database and relaxing it with the learned potential PET-OMat"}, "values": {"is_altermagnet": false, "largest_spin_moment_within_a_sphere_μB": 2.03, "best_other_order_less_best_altermagnet_meV_per_magnetic_atom": -67}, "ground_state": {"method": "r²SCAN", "program": "dft", "energy_above_hull_meV_per_atom": 61, "magnetic_order": "antiferromagnetic"}, "notes_on_the_results": {"notes": ["In the calculated order, spins are parallel out to 3.05 Å, and opposed in all of the Fe–Fe pairs at 4.04 Å and in all at 4.13 Å. The real crystal's pattern can be another.", "It isn't an altermagnet, since an inversion takes one spin's atoms to the other's, which makes the two spins' bands the same at every k-point. Of the orders that were searched, the best altermagnet lies 67 meV per Fe higher. That compares the best order of each sort on the structure and k-points of the search's rougher runs, and so leaves out what each gains by relaxing."]}}